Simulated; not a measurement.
{"series": "Ions by the loss of OEt from SnClₙ(OEt), in the gas", "what_changes": "the number of Cl ligands, n", "about": "These values are gathered from the members' own records, and the series may have further members that aren't given here. A pair of members is compared in the methods that have both. The methods disagree on it if two put it in opposite orders, each by more than any stated margin, and it's otherwise too close to tell if one is within that margin. Signs are counted likewise. A percentage is null where the mean size is within the margin. Agreement between methods doesn't show that they're right.", "quantities": [{"quantity": "the threshold at 0 K of dissociative attachment, with the electron on what is lost, in eV", "methods_and_checks": ["A threshold is the least energy that an electron has to bring for the parts at rest, with no barrier or resonance calculated, and a negative one means that the step gives out energy. Single points in PySCF, in a triple-zeta basis with diffuse functions (quadruple zeta for CCSD(T)), on ωB97X-D3(BJ) structures, with a shared spin–orbit shift and, unless the value is vertical, zero-point energy. A member may never have been made. Each ion has the lowest form that any start reached. Other isomers weren't searched for, and may lie lower. Thresholds of attachment aren't checked against measurements."], "members": [{"member": "e⁻ + Sn(OEt) → Sn + OEt⁻", "note": "One determinant may give only part of the spin–orbit lowering of the free Sn, so thresholds that produce it may be too high.", "ωB97M-V": 1.53, "PBE0-D3(BJ)": 1.53, "r²SCAN-D4": 1.54, "B2GP-PLYP-D3(BJ)": 1.6, "CCSD(T)": 1.53}, {"member": "e⁻ + SnCl(OEt) → SnCl + OEt⁻", "ωB97M-V": 1.83, "PBE0-D3(BJ)": 1.8, "r²SCAN-D4": 1.8, "B2GP-PLYP-D3(BJ)": 1.91, "CCSD(T)": 1.89}, {"member": "e⁻ + SnCl2(OEt) → SnCl2 + OEt⁻", "ωB97M-V": -0.27, "PBE0-D3(BJ)": -0.22, "r²SCAN-D4": -0.16, "B2GP-PLYP-D3(BJ)": -0.29, "CCSD(T)": -0.28}, {"member": "e⁻ + SnCl3(OEt) → SnCl3 + OEt⁻", "ωB97M-V": 1.48, "PBE0-D3(BJ)": 1.38, "r²SCAN-D4": 1.3, "B2GP-PLYP-D3(BJ)": 1.5, "CCSD(T)": 1.59}], "agreement": {"margin": 0.05, "all methods": {"on_each_member's_sign": {"agree": 4, "disagree": 0}, "on_each_pair's_order": {"agree": 5, "disagree": 1}}, "PBE0-D3(BJ) against ωB97M-V": {"on_each_member's_sign": {"agree": 4, "disagree": 0}, "on_each_pair's_order": {"agree": 5, "disagree": 0, "too_close_to_tell": 1}, "mean_difference": -0.02, "mean_absolute_difference_as_percent_of_the_mean_size": 3.5, "mean_absolute_difference_in_changes_between_members_as_percent_of_their_mean_size": 7.6}, "r²SCAN-D4 against ωB97M-V": {"on_each_member's_sign": {"agree": 4, "disagree": 0}, "on_each_pair's_order": {"agree": 5, "disagree": 0, "too_close_to_tell": 1}, "mean_difference": -0.0225, "mean_absolute_difference_as_percent_of_the_mean_size": 6.5, "mean_absolute_difference_in_changes_between_members_as_percent_of_their_mean_size": 14.3}, "B2GP-PLYP-D3(BJ) against ωB97M-V": {"on_each_member's_sign": {"agree": 4, "disagree": 0}, "on_each_pair's_order": {"agree": 5, "disagree": 0, "too_close_to_tell": 1}, "mean_difference": 0.0375, "mean_absolute_difference_as_percent_of_the_mean_size": 3.7, "mean_absolute_difference_in_changes_between_members_as_percent_of_their_mean_size": 5.5}, "CCSD(T) against ωB97M-V": {"on_each_member's_sign": {"agree": 4, "disagree": 0}, "on_each_pair's_order": {"agree": 5, "disagree": 0, "too_close_to_tell": 1}, "mean_difference": 0.04, "mean_absolute_difference_as_percent_of_the_mean_size": 3.5, "mean_absolute_difference_in_changes_between_members_as_percent_of_their_mean_size": 6.6}}}, {"quantity": "the threshold at 0 K of dissociative ionisation, in eV", "methods_and_checks": ["A threshold is the least energy that an electron has to bring for the parts at rest, with no barrier or resonance calculated, and a negative one means that the step gives out energy. Single points in PySCF, in a triple-zeta basis with diffuse functions (quadruple zeta for CCSD(T)), on ωB97X-D3(BJ) structures, with a shared spin–orbit shift and, unless the value is vertical, zero-point energy. A member may never have been made. Each ion has the lowest form that any start reached. Other isomers weren't searched for, and may lie lower. The check that follows covers only the members that are marked as within it. On 16 measured thresholds of dissociative ionisation (of halomethanes, three hydrides and three carbonyls), ωB97M-V is off by a mean of 0.25 eV (2.1%), which passes the limit of 3% that was set beforehand, as do its trends."], "members": [{"member": "e⁻ + Sn(OEt) → Sn⁺ + OEt + 2 e⁻", "note": "OEt keeps 1 imaginary mode, of up to 64i cm⁻¹, which pushing the atoms that way didn't remove.", "ωB97M-V": 10.11, "PBE0-D3(BJ)": 10.14, "r²SCAN-D4": 10.29, "B2GP-PLYP-D3(BJ)": 10.27, "CCSD(T)": 10.32}, {"member": "e⁻ + SnCl(OEt) → SnCl⁺ + OEt + 2 e⁻", "note": "OEt keeps 1 imaginary mode, of up to 64i cm⁻¹, which pushing the atoms that way didn't remove.", "ωB97M-V": 10.53, "PBE0-D3(BJ)": 10.45, "r²SCAN-D4": 10.53, "B2GP-PLYP-D3(BJ)": 10.65, "CCSD(T)": 10.71}, {"member": "e⁻ + SnCl2(OEt) → SnCl2⁺ + OEt + 2 e⁻", "note": "OEt keeps 1 imaginary mode, of up to 64i cm⁻¹, which pushing the atoms that way didn't remove.", "ωB97M-V": 11.21, "PBE0-D3(BJ)": 11.08, "r²SCAN-D4": 11.15, "B2GP-PLYP-D3(BJ)": 11.28, "CCSD(T)": 11.38}, {"member": "e⁻ + SnCl3(OEt) → SnCl3⁺ + OEt + 2 e⁻", "note": "OEt keeps 1 imaginary mode, of up to 64i cm⁻¹, which pushing the atoms that way didn't remove.", "ωB97M-V": 11.7, "PBE0-D3(BJ)": 11.53, "r²SCAN-D4": 11.58, "B2GP-PLYP-D3(BJ)": 11.79, "CCSD(T)": 11.89}], "agreement": {"margin": 0.05, "all methods": {"on_each_member's_sign": {"agree": 4, "disagree": 0}, "on_each_pair's_order": {"agree": 6, "disagree": 0}}, "PBE0-D3(BJ) against ωB97M-V": {"on_each_member's_sign": {"agree": 4, "disagree": 0}, "on_each_pair's_order": {"agree": 6, "disagree": 0}, "mean_difference": -0.0875, "mean_absolute_difference_as_percent_of_the_mean_size": 0.9, "mean_absolute_difference_in_changes_between_members_as_percent_of_their_mean_size": 11.9}, "r²SCAN-D4 against ωB97M-V": {"on_each_member's_sign": {"agree": 4, "disagree": 0}, "on_each_pair's_order": {"agree": 6, "disagree": 0}, "mean_difference": 0.0, "mean_absolute_difference_as_percent_of_the_mean_size": 0.8, "mean_absolute_difference_in_changes_between_members_as_percent_of_their_mean_size": 17.6}, "B2GP-PLYP-D3(BJ) against ωB97M-V": {"on_each_member's_sign": {"agree": 4, "disagree": 0}, "on_each_pair's_order": {"agree": 6, "disagree": 0}, "mean_difference": 0.11, "mean_absolute_difference_as_percent_of_the_mean_size": 1.0, "mean_absolute_difference_in_changes_between_members_as_percent_of_their_mean_size": 5.5}, "CCSD(T) against ωB97M-V": {"on_each_member's_sign": {"agree": 4, "disagree": 0}, "on_each_pair's_order": {"agree": 6, "disagree": 0}, "mean_difference": 0.188, "mean_absolute_difference_as_percent_of_the_mean_size": 1.7, "mean_absolute_difference_in_changes_between_members_as_percent_of_their_mean_size": 2.4}}}, {"quantity": "the threshold at 0 K of dissociative attachment, with the electron on what remains, in eV", "methods_and_checks": ["A threshold is the least energy that an electron has to bring for the parts at rest, with no barrier or resonance calculated, and a negative one means that the step gives out energy. Single points in PySCF, in a triple-zeta basis with diffuse functions (quadruple zeta for CCSD(T)), on ωB97X-D3(BJ) structures, with a shared spin–orbit shift and, unless the value is vertical, zero-point energy. A member may never have been made. Each ion has the lowest form that any start reached. Other isomers weren't searched for, and may lie lower. Thresholds of attachment aren't checked against measurements."], "members": [{"member": "e⁻ + Sn(OEt) → Sn⁻ + OEt", "note": "OEt keeps 1 imaginary mode, of up to 64i cm⁻¹, which pushing the atoms that way didn't remove.", "ωB97M-V": 1.96, "PBE0-D3(BJ)": 1.74, "r²SCAN-D4": 1.68, "B2GP-PLYP-D3(BJ)": 2.09, "CCSD(T)": 1.95}, {"member": "e⁻ + SnCl(OEt) → SnCl⁻ + OEt", "note": "OEt keeps 1 imaginary mode, of up to 64i cm⁻¹, which pushing the atoms that way didn't remove.", "ωB97M-V": 2.07, "PBE0-D3(BJ)": 1.88, "r²SCAN-D4": 1.84, "B2GP-PLYP-D3(BJ)": 2.22, "CCSD(T)": 2.18}, {"member": "e⁻ + SnCl2(OEt) → SnCl2⁻ + OEt", "note": "OEt keeps 1 imaginary mode, of up to 64i cm⁻¹, which pushing the atoms that way didn't remove.", "ωB97M-V": -0.32, "PBE0-D3(BJ)": -0.38, "r²SCAN-D4": -0.32, "B2GP-PLYP-D3(BJ)": -0.25, "CCSD(T)": -0.2}, {"member": "e⁻ + SnCl3(OEt) → SnCl3⁻ + OEt", "note": "OEt keeps 1 imaginary mode, of up to 64i cm⁻¹, which pushing the atoms that way didn't remove.", "ωB97M-V": -1.06, "PBE0-D3(BJ)": -1.15, "r²SCAN-D4": -1.18, "B2GP-PLYP-D3(BJ)": -1.02, "CCSD(T)": -0.88}], "agreement": {"margin": 0.05, "all methods": {"on_each_member's_sign": {"agree": 4, "disagree": 0}, "on_each_pair's_order": {"agree": 6, "disagree": 0}}, "PBE0-D3(BJ) against ωB97M-V": {"on_each_member's_sign": {"agree": 4, "disagree": 0}, "on_each_pair's_order": {"agree": 6, "disagree": 0}, "mean_difference": -0.14, "mean_absolute_difference_as_percent_of_the_mean_size": 10.4, "mean_absolute_difference_in_changes_between_members_as_percent_of_their_mean_size": 5.0}, "r²SCAN-D4 against ωB97M-V": {"on_each_member's_sign": {"agree": 4, "disagree": 0}, "on_each_pair's_order": {"agree": 6, "disagree": 0}, "mean_difference": -0.157, "mean_absolute_difference_as_percent_of_the_mean_size": 11.6, "mean_absolute_difference_in_changes_between_members_as_percent_of_their_mean_size": 8.1}, "B2GP-PLYP-D3(BJ) against ωB97M-V": {"on_each_member's_sign": {"agree": 4, "disagree": 0}, "on_each_pair's_order": {"agree": 6, "disagree": 0}, "mean_difference": 0.0975, "mean_absolute_difference_as_percent_of_the_mean_size": 7.2, "mean_absolute_difference_in_changes_between_members_as_percent_of_their_mean_size": 3.3}, "CCSD(T) against ωB97M-V": {"on_each_member's_sign": {"agree": 4, "disagree": 0}, "on_each_pair's_order": {"agree": 6, "disagree": 0}, "mean_difference": 0.1, "mean_absolute_difference_as_percent_of_the_mean_size": 7.8, "mean_absolute_difference_in_changes_between_members_as_percent_of_their_mean_size": 5.0}}}]}